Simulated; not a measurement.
{"series": "Capture at the levels of Ba_Hf–Zr_Hf in monoclinic HfO₂", "what_changes": "the charge", "about": "These values are gathered from the members' own records, and the series may have further members that aren't given here. A pair of members is compared in the methods that have both. The methods disagree on it if two put it in opposite orders, each by more than any stated margin, and it's otherwise too close to tell if one is within that margin. Signs are counted likewise. A percentage is null where the mean size is within the margin. Agreement between methods doesn't show that they're right.", "quantities": [{"quantity": "the level above the valence band, in eV", "methods_and_checks": ["DFT, in supercells of 120 to 224 sites, with the screened hybrid HSE06, r²SCAN with 1/ε∞ of exact exchange (DD-r²SCAN), the middle-range hybrid HISS and plain r²SCAN. Each has its own band edges and its own curves, along the line between the two charges' minima. A small v is a vacancy. HSE06's levels passed their lab check, missing 55 measured ones, mostly in Si, Ge and GaN, by 0.13 eV on average (10% of the gap), while HISS's and r²SCAN's failed it. HSE06's differences within a host missed by 0.14 eV, nearly their own mean size, its only three in oxides were about 0.4 eV too shallow, and no gate oxide or silicon nitride was checked."], "members": [{"member": "(+1/0)", "note": "Its own record has further notes.", "HSE06": 0.67, "DD-r²SCAN": 1.13, "HISS": 1.15, "r²SCAN": 0.08}, {"member": "(0/-1)", "note": "-1 is never the stable charge. Its own record has further notes.", "HSE06": 1.63, "DD-r²SCAN": 1.95, "HISS": 2.24, "r²SCAN": 0.68}, {"member": "(-1/-2)", "note": "-1 is never the stable charge.", "HSE06": 1.54, "DD-r²SCAN": 2.02, "HISS": 2.01, "r²SCAN": 0.9}], "agreement": {"margin": 0.03, "all methods": {"on_each_member's_sign": {"agree": 3, "disagree": 0}}, "DD-r²SCAN against HSE06": {"on_each_member's_sign": {"agree": 3, "disagree": 0}, "mean_difference": 0.42, "mean_absolute_difference_as_percent_of_the_mean_size": 32.8, "mean_absolute_difference_in_changes_between_members_as_percent_of_their_mean_size": 16.7}, "HISS against HSE06": {"on_each_member's_sign": {"agree": 3, "disagree": 0}, "on_each_pair's_order": {"agree": 3, "disagree": 0}, "mean_difference": 0.52, "mean_absolute_difference_as_percent_of_the_mean_size": 40.6, "mean_absolute_difference_in_changes_between_members_as_percent_of_their_mean_size": 14.6}, "r²SCAN against HSE06": {"on_each_member's_sign": {"agree": 3, "disagree": 0}, "mean_difference": -0.727, "mean_absolute_difference_as_percent_of_the_mean_size": 56.8, "mean_absolute_difference_in_changes_between_members_as_percent_of_their_mean_size": 37.5}}}, {"quantity": "the mean of the two charges' relaxation energies, in eV", "methods_and_checks": ["DFT, in supercells of 120 to 224 sites, with the screened hybrid HSE06, r²SCAN with 1/ε∞ of exact exchange (DD-r²SCAN), the middle-range hybrid HISS and plain r²SCAN. Each has its own band edges and its own curves, along the line between the two charges' minima. A small v is a vacancy. These missed their lab check: 20 in HSE06, mostly in GaN, were too large by 0.17 eV on average (53% of their mean), as an offset and not a factor, though changes within a host were good to 28%."], "members": [{"member": "(+1/0)", "note": "Its own record has further notes. HSE06's, DD-r²SCAN's and r²SCAN's rest on an extended curve.", "HSE06": 1.26, "DD-r²SCAN": 1.35, "HISS": 1.42}, {"member": "(0/-1)", "note": "-1 is never the stable charge. Its own record has further notes. In r²SCAN the relaxation energy of Ba_Hf–Zr_Hf(0) is from a calculated point that the curves leave out, where the carrier has partly spread.", "HSE06": 3.12, "DD-r²SCAN": 3.25, "HISS": 3.61}, {"member": "(-1/-2)", "note": "-1 is never the stable charge. r²SCAN's rests on an extended curve.", "HSE06": 1.4, "DD-r²SCAN": 1.5, "HISS": 1.58, "r²SCAN": 1.15}]}, {"quantity": "the classical barrier to capturing an electron, in eV, where the level is in the gap and the curves give one under 2.5", "methods_and_checks": ["DFT, in supercells of 120 to 224 sites, with the screened hybrid HSE06, r²SCAN with 1/ε∞ of exact exchange (DD-r²SCAN), the middle-range hybrid HISS and plain r²SCAN. Each has its own band edges and its own curves, along the line between the two charges' minima. A small v is a vacancy. These missed their lab check: half of 16 in HSE06 were 0.12 to 2.3 eV where the measured activation energy is under 0.09, so a high one doesn't show that the real capture is slow."], "members": [{"member": "(+1/0)", "note": "Its own record has further notes. HSE06's and r²SCAN's rest on an extended curve."}, {"member": "(0/-1)", "note": "-1 is never the stable charge. Its own record has further notes. DD-r²SCAN's, HISS's and r²SCAN's rest on an extended curve.", "HSE06": 0.0, "DD-r²SCAN": 0.02, "HISS": 0.0, "r²SCAN": 0.0}, {"member": "(-1/-2)", "note": "-1 is never the stable charge."}]}, {"quantity": "the classical barrier to capturing a hole, in eV, where the level is in the gap and the curves give one under 2.5", "methods_and_checks": ["DFT, in supercells of 120 to 224 sites, with the screened hybrid HSE06, r²SCAN with 1/ε∞ of exact exchange (DD-r²SCAN), the middle-range hybrid HISS and plain r²SCAN. Each has its own band edges and its own curves, along the line between the two charges' minima. A small v is a vacancy. These missed their lab check: half of 16 in HSE06 were 0.12 to 2.3 eV where the measured activation energy is under 0.09, so a high one doesn't show that the real capture is slow."], "members": [{"member": "(+1/0)", "note": "Its own record has further notes. HSE06's, DD-r²SCAN's and r²SCAN's rest on an extended curve.", "HSE06": 0.05, "DD-r²SCAN": 0.0, "HISS": 0.01}, {"member": "(0/-1)", "note": "-1 is never the stable charge. Its own record has further notes.", "DD-r²SCAN": 0.05, "HISS": 0.08}, {"member": "(-1/-2)", "note": "-1 is never the stable charge. HSE06's, DD-r²SCAN's, HISS's and r²SCAN's rest on an extended curve.", "HSE06": 0.05, "r²SCAN": 0.0}]}]}